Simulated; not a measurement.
{"formula": "Sr2CaS3", "space_group": "Immm", "property": "dielectric response", "method": {"name": "r²SCAN perturbation theory for the field, and r²SCAN+rVV10 finite displacements for the vibrations, at 0 K", "program": "dft", "known_error": "In our tests against measurements, in r²SCAN, electronic permittivities of main-group and closed-shell compounds were typically 4% too high (65 crystals), and static ones under 20 were 4% off (85, mostly measured at room temperature)."}, "notes": ["The indices and the reflectance, at normal incidence, hold well below the gap and above the vibrations, and the polarisability is by Clausius and Mossotti's relation. A single permittivity is a mean over directions, and the single index and the reflectance follow from the mean electronic permittivity. The principal indices are listed lowest first, and the birefringence is their spread.", "Tensors have x along a and y in the plane of a and b, and a Born tensor is that of the atom at its site's listed position, with a row for each direction of the field. An element's sites are numbered in the structure's order.", "The listed frequencies are harmonic, at Γ and transverse, with each degenerate set given once. Stability away from Γ wasn't calculated.", "The remaining notes are on the crystal's structure and ground state.", "The gap in r²SCAN+rVV10 is typically 20 to 30% too narrow, by our tests."], "caution": "The crystal's structure or ground state is in some doubt; see the notes after the results.", "structure": {"cell": {"a": 4.169, "b": 5.921, "c": 12.529}, "sites": [["Sr", "4i", 0, 0, 0.3328], ["Ca", "2a", 0, 0, 0], ["S", "2d", 0.5, 0, 0.5], ["S", "4j", 0.5, 0, 0.1589]], "relaxed_in": "r²SCAN+rVV10", "starting_structure": "a calculated one from the Alexandria database"}, "values": {"static_permittivity": 10.8, "electronic_permittivity": 4.4, "ionic_permittivity": 6.38, "refractive_index": 2.1, "principal_refractive_indices": [2.096, 2.098, 2.098], "birefringence": 0.002, "reflectance_below_the_gap": 0.126, "electronic_polarisability_Å3_per_formula_unit": 19.6, "static_permittivity_tensor": [[10.5, 0, 0], [0, 11.4, 0], [0, 0, 10.4]], "electronic_permittivity_tensor": [[4.4, 0, 0], [0, 4.39, 0], [0, 0, 4.4]], "born_charges_e": [{"site": "Sr", "mean": 2.36, "tensor": [[2.33, 0, 0], [0, 2.36, 0], [0, 0, 2.4]]}, {"site": "Ca", "mean": 2.33, "tensor": [[2.41, 0, 0], [0, 2.32, 0], [0, 0, 2.26]]}, {"site": "S1", "mean": -2.35, "tensor": [[-2.32, 0, 0], [0, -2.37, 0], [0, 0, -2.35]]}, {"site": "S2", "mean": -2.35, "tensor": [[-2.37, 0, 0], [0, -2.33, 0], [0, 0, -2.35]]}], "infrared_active_frequencies_cm-1": [132, 145, 171, 176, 200, 218, 221, 232, 244], "permittivity_that_each_adds": [0.12, 0.02, 1.74, 0.84, 1.44, 1.07, 0.49, 0.58, 0.09], "other_optical_frequencies_cm-1": [111, 120, 151, 188, 232, 238], "highest_polar_longitudinal_frequency_cm-1": 317}, "ground_state": {"method": "r²SCAN+rVV10", "program": "dft", "energy_above_hull_meV_per_atom": 17, "magnetic_order": "none"}, "notes_on_the_results": {"notes": ["Of the 6.38 that the ions add to the mean permittivity, 1.74 comes from the vibration at 171 cm⁻¹ (kinetic energy 66% S and 31% Ca), 1.44 from that at 200 cm⁻¹ (61% S and 36% Ca) and 1.07 from that at 218 cm⁻¹ (69% Ca and 31% S). The lowest vibration that adds 0.1 or more is at 132 cm⁻¹ (51% Ca, 31% Sr and 18% S), and adds 0.12. The polar vibrations' mean frequency, weighted by what each adds and taken over inverse squares, is 191 cm⁻¹.", "The lowest optical vibration's kinetic energy is 94% Sr, and the highest one's 97% S.", "The structure's symmetry forbids piezoelectricity.", "The remaining notes are on the crystal's structure and ground state.", "Another structure of this formula, one from OQMD in space group P-3m1, lies 5 meV per atom below the crystal."]}, "run_times": {"this_property": ["r²SCAN+rVV10 finite-difference Γ-point phonons with their ground state (6 atoms, 64 k-points): 17 s on 16 vCPUs (Intel Xeon).", "r²SCAN DFPT permittivity and Born charges with their ground state (6 atoms, 64 k-points, further k-points of its own for the field's response): 28 s on 4 vCPUs (Intel Xeon).", "Together these used 6.4 vCPU-minutes."]}}